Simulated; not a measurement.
{"formula": "Cu4O3", "space_group": "I4_1/amd", "property": "relaxed structure and ground state", "method": {"name": "rev-vdW-DF2", "program": "VASP 6.6.1", "in_general": "The crystal is relaxed with density functional theory in VASP, a plane-wave PAW code, using rev-vdW-DF2, a nonlocal van der Waals functional, with spin. DFT starts from a learned potential's guess (PET-MAD or PET-OMat) where that lies near the starting structure, and from the starting structure too where the guess goes far. A few collinear magnetic orders are tried wherever a moment survives, and the relaxation keeps the starting symmetry unless such an order lowers it. All this is at 0 K, for perfectly ordered crystals, without zero-point energy, spin–orbit coupling or a Hubbard U. VASP gives the energies, forces and stresses, and our own optimiser moves the atoms and the cell, with the stress corrected for the finite cutoff.", "caveats": ["The ground state's runs didn't search the filling of the open d or f shell, so a state of lower energy, perhaps with a gap, may have been missed."]}, "structure": {"origin_choice": 2, "cell": {"a": 5.867, "c": 9.863}, "sites": [["Cu", "8c", 0, 0, 0], ["Cu", "8d", 0, 0, 0.5], ["O", "4a", 0, 0.75, 0.125], ["O", "8e", 0, 0.25, 0.1374]], "relaxed_in": "rev-vdW-DF2", "starting_structure": "a measured one from the Crystallography Open Database", "before_relaxation": {"space_group": "I4_1/amd", "origin_choice": 2, "cell": {"a": 5.837, "c": 9.932}, "sites": [["Cu", "8c", 0, 0, 0], ["Cu", "8d", 0, 0, 0.5], ["O", "4a", 0, 0.75, 0.125], ["O", "8e", 0, 0.25, 0.1327]]}}, "values": {"volume_Å3_per_atom": 12.12, "density_g_per_cm3": 5.91, "formation_energy_eV_per_atom": -0.589, "band_gap_eV": 0.0, "magnetic_order": "antiferromagnetic", "net_spin_moment_μB_per_formula_unit": 0.0, "largest_atomic_spin_moment_μB": 0.39}, "measured": ["Measured at an unlisted temperature: a = 5.837 Å and c = 9.932 Å (O’Keeffe and Bovin, American Mineralogist 63, 180, 1978; COD 9000603). The relaxed volume is 0.3% larger. In the measured cell, the relaxed fractional coordinates put every atom within 0.05 Å of its measured place."], "notes_on_the_results": {"notes": ["Relaxed Cu₄O₃: space group I4_1/amd, 14 atoms in the primitive cell, 12.12 Å³ per atom, 5.91 g/cm³", "Neighbours: Cu1 has 4 O (2 at 1.92 and 2 at 2.00 Å) and 4 Cu at 2.93 Å [CuO₄ square, angles 83 to 97°]. Cu2 has 2 O at 1.84 Å (180° apart) and 4 Cu at 2.93 Å. O1 has 4 Cu at 1.92 Å. O2 has 4 Cu (2 at 1.84 and 2 at 2.00 Å).", "Formation energy: −0.589 eV per atom, from fcc Cu (space group Fm-3m) and O₂ molecules.", "Magnetism: antiferromagnetic, with no net moment. Spins are opposed in half of the Cu1–Cu1 pairs at 2.93 Å and in 3/4 at 3.22 Å. The moments within atomic spheres, whose radii are about 0.4 of each atom's shortest bond and so grow with it, are Cu1 ±0.39; O2 ±0.12 and 0.00 μB. DFT often gives a metal weak moments that the real one lacks, so these may not be real.", "This is the lowest state found from nine collinear starts. On the structure relaxed from parallel spins, rougher runs with fewer k-points give the states these energies in meV per magnetic atom, by the share of Cu1–Cu1 pairs that are opposed: this order (half at 2.94 Å, 3/4 at 3.22 Å and half at 5.73 Å), −7.3; all at 2.94 Å, half at 3.22 Å and none at 5.73 Å, −3.7; half at 2.94 Å, 1/4 at 3.22 Å and half at 5.73 Å, −3.5; all at 2.94 Å, half at 3.22 Å and all at 5.73 Å, −3.0; parallel (0.3 μB on Cu), 0. With each relaxed and with the full k-points, this state lies 8.9 meV per magnetic atom below parallel spins. The list leaves out further states, from −2.2 up. The atoms that count as magnetic here are half of the Cu.", "This order strains the crystal by up to 0.5% and shifts atoms by up to 0.03 Å, which is averaged out in the structure above.", "Band gap (rev-vdW-DF2): none, or under 0.05 eV, as the valence and conduction bands touch or nearly do. The density of states at the Fermi level, averaged over about 0.1 eV, is 0.16 per eV per atom."]}, "run_times": {"this_calculation": ["VASP, rev-vdW-DF2 single point, 9 runs (14 atoms): from 39 s (3×3×3 k-mesh, spin-polarised, light settings) to 52 min (256 k-points, spin-polarised) on 16 vCPUs, summing to 71 min.", "VASP, rev-vdW-DF2 single point, 6 runs (28 atoms, spin-polarised): from 2.5 min to 9.3 min (both of those: 64 k-points, light settings) on 32 vCPUs, summing to 32 min.", "The learned potential PET-OMat, finite-difference Hessian to precondition DFT's relaxation, 3 runs: from 10 s (28 atoms) to 13 s (14 atoms) on 4 vCPUs (AMD EPYC), summing to 33 s.", "VASP, rev-vdW-DF2 relaxation, 2 runs (14 atoms, spin-polarised, 3 steps): 4.9 min (5×5×5 k-mesh) and 7.8 min (256 k-points) on 16 vCPUs (AMD EPYC).", "VASP, rev-vdW-DF2 relaxation (28 atoms, 60 k-points, spin-polarised, 4 steps): 18 min on 32 vCPUs (AMD EPYC).", "VASP, rev-vdW-DF2 single point with band energies (28 atoms, 128 k-points, bands at 303 k-points, spin-polarised): 33 min on 32 vCPUs (Intel Xeon).", "Together these used 66 vCPU-hours."]}}